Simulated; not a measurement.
{"formula": "ZrNiBi", "space_group": "F-43m", "property": "dilute substitutional solute", "of": {"solute": "Cr"}, "method": {"name": "r²SCAN supercell, relaxed in a fixed cell and corrected for its strain", "program": "dft", "known_error": "In pure non-magnetic metals, plain r²SCAN missed 22 measured heats of solution by 0.13 eV on average and up to 0.5, 32 changes of volume by 0.6 Å³ and up to 3.8, with transition metals' the worst, and 18 bindings with a vacancy by 0.07 eV and up to 0.2, and all three heats at saturation were 0.3 to 0.7 eV too high; no compound was checked."}, "notes": ["One atom of Cr took the place of one of Bi or Zr or Ni in a supercell of 48 atoms that repeats every 10.8 Å, and the atoms were relaxed in the fixed cell. Each of three unlike sites was calculated.", "The values leave out spin–orbit coupling.", "The remaining notes are on the crystal's structure and ground state.", "A real form can lie above another if it is made at high pressure or temperature. DFT can also misrank two forms, as r²SCAN puts rutile above anatase, and hcp Co above bcc."], "structure": {"cell": {"a": 6.24}, "sites": [["Zr", "4a", 0, 0, 0], ["Ni", "4c", 0.25, 0.25, 0.25], ["Bi", "4b", 0.5, 0.5, 0.5]], "relaxed_in": "r²SCAN", "starting_structure": "a calculated one from the Materials Project"}, "values": {"replaces": "Bi", "heat_of_solution_from_its_element_eV": -0.82, "chemical_potential_of_the_replaced_atom_for_that_heat_from_its_element_eV": -0.38, "heat_of_solution_at_saturation_eV": -0.82, "change_of_volume_Å3_per_solute_atom": -5.3}, "ground_state": {"method": "r²SCAN", "program": "dft", "energy_above_hull_meV_per_atom": 88, "magnetic_order": "none"}, "notes_on_the_results": {"notes": ["Its heat of solution on Bi is −0.82 eV, counted from antiferromagnetic bcc Cr (space group Im-3m), so dissolving it gives off heat. By these energies the host lies above a mixture of other phases, and so can't grow in equilibrium. The conditions that those would set stand in for its growth, with a chemical potential, counted from the element at 0 K, of −0.38 eV for Bi. The heat would be −0.13 eV on Zr and 0.08 eV on Ni. None of the compounds of Cr that were calculated would form first in that growth, so the heat at saturation is the same. With little or no cost even then, it may dissolve far beyond the dilute limit, or form a compound that isn't listed. The host lies 88 meV per atom above its competing phases of other formulas, and is taken as level with them for the chemical potentials, which is a convention: setting them by the host and some of those phases could move a heat by many times that much. r²SCAN puts the magnetic metal Cr too low in energy beside many of its compounds, so a heat that is counted from it may be some tenths of an eV too high, above all where the solute loses its moment.", "With the Cr on Bi, relaxing moves the nearest atoms: 4 Ni by 0.20 Å outwards; 6 Zr by 0.48 Å inwards. The Cr stays on the site, and as nearest neighbours has 6 Zr at 2.64 Å and 4 Ni at 2.90 Å. By the cell's stress and the host's bulk modulus, each atom of Cr would shrink the crystal by 5.3 Å³, or 26% of a mean atom's volume. The Cr has next to no moment.", "On Zr the Cr would change the volume by −3.0 Å³, has a moment of 4.01 μB, and has 4 Ni at 2.81 Å and 6 Bi at 3.03 Å. On Ni it would change the volume by +1.4 Å³, has next to no moment, and has 4 Zr at 2.68 Å and 4 Bi at 2.69 Å.", "No site between the atoms was calculated. Each cell was relaxed again after the Cr had been pushed 0.3 Å off its place, so that no symmetry could hold it. That gained no more than 0.02 eV. A lower form may still have been missed. Zero-point motion and the entropy of vibrations are left out.", "The remaining notes are on the crystal's structure and ground state.", "Another structure of this formula, one from Alexandria in space group Pmma, lies 43 meV per atom below the crystal."]}, "run_times": {"this_property": ["Choice of a supercell: 3 s on 16 vCPUs (AMD EPYC).", "r²SCAN single point, 3 runs (3 atoms, 3,456 k-points): 13 to 17 s each on 4 vCPUs (Intel Xeon), summing to 46 s.", "r²SCAN single point, 6 runs (48 atoms): from 19 s (3×3×3 k-mesh, spin-polarised) to 6.1 min (6×6×6 k-mesh, spin-polarised) on 16 vCPUs, summing to 11 min.", "r²SCAN relaxation in a fixed cell, 13 runs (48 atoms, 3×3×3 k-mesh): from 14 s (4 steps) to 3.4 min (spin-polarised, 5 steps) on 16 vCPUs, summing to 13 min.", "Together these used 6.6 vCPU-hours.", "Its runs, timed or not, include those on the perfect crystal, but not any shared ones behind its elements' energies and its competing phases."]}}